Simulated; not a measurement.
{"material": "amorphous Ni₆₇W₁₇Zr₁₆", "family": "amorphous metals", "design": {"base": "Ni", "second": "Zr", "second_percent": 16, "third": "W", "third_percent": 17, "fourth": null, "fourth_percent": 0}, "nominal_atomic_percent": {"Ni": 67.0, "W": 17.0, "Zr": 16.0}, "method": "One cell of this glass, which learned potentials quenched from the melt and DFT then relaxed. One cell's values scatter about the glass's. So fast a quench leaves more disorder than a real glass has, and the composition may really crystallise or unmix. VASP then calculated the cells in r²SCAN at one k-point, without spin. A cell counts as relaxed if no force is over 0.15 eV/Å. For the moduli, our DFT code relaxed the atoms of this cell further, to a tolerance of 0.01 eV/Å, in r²SCAN at one k-point, at VASP's volume and with spin treated as in VASP. No atom moved by more than 0.02 Å. Our DFT code then relaxed the atoms again under each of six strains, at ±1%. A cell gives no moduli if an atom then moves by over 0.15 Å. One k-point is coarse for a metal, so a finer mesh could move the moduli either way. The moduli are Voigt's averages, an upper bound. Neighbours are counted within the mean of their solid-angle shells, and their means are over the atoms. The mean bond length is over all those pairs. The check against measurements used each kind of bond's median instead, and not this mean. The formation energy is from the elements' crystals and molecules, whose runs had their own cutoff and k-meshes, with no correction.", "check_against_measurements": {"summary": "Against measurements on amorphous metals, this method's mean error, and its root-mean-square error in a change, were: density 3% high and 9% (31 cases); Young's modulus 9% low and 17% (58 cases, and 2 with no value). Over amorphous materials of all sorts, they were 1% high and 2% for 50 bond lengths, and 1% high and 13% for 53 coordination numbers. No formation energy or thermal conductivity was compared. Magnetisations were compared almost only for alloys rich in Fe, Co and Ni. The spins start parallel, so a dilute alloy can keep a moment here and really be no ferromagnet, as Co₄₅Y₅₅ did, with 0.12 T. Moduli for which DFT relaxed the atoms under strain, as here, weren't compared with measurements. In those that were, a learned potential proposed how the atoms shift, which relaxes them less fully, and so gives stiffer values. So this record's method is probably further below measured moduli, on average, than that comparison shows.", "properties": {"density": {"bar": "missed, with an error in a change of 9%, against a bar of 5.5% and 80% for predicting no change", "least_change_taken_as_resolved": "10%"}, "Young's modulus": {"bar": "unchecked", "least_change_taken_as_resolved": "22%"}}}, "atoms_in_the_cell": {"Ni": 67, "W": 17, "Zr": 16}, "density_g_per_cm3": 10.687, "youngs_modulus_gpa": 128.34, "mean_coordination": 12.12, "mean_bond_length_angstrom": 2.683, "formation_energy_ev_per_atom": -0.088, "bulk_modulus_gpa": 203.264, "shear_modulus_gpa": 46.008, "failures": [], "structure_from_the_learned_potential": {"cubic_cell_side_angstrom": 10.999, "positions_angstrom": {"Ni": [[3.978, 3.896, 0.898], [8.81, 6.813, 8.554], [5.885, 3.656, 7.424], [4.397, 7.569, 7.769], [6.671, 8.67, 8.615], [8.685, 2.402, 0.557], [7.22, 5.671, 6.056], [9.297, 9.125, 9.75], [6.193, 10.383, 3.502], [3.253, 5.518, 10.497], [4.111, 3.146, 5.659], [3.787, 2.405, 7.773], [6.775, 6.441, 1.911], [5.589, 7.886, 3.638], [1.472, 8.537, 4.412], [5.523, 9.217, 1.461], [10.996, 2.502, 10.583], [7.344, 3.583, 9.485], [10.187, 6.878, 10.484], [0.14, 7.243, 1.538], [7.031, 1.389, 2.396], [0.52, 9.412, 10.628], [3.701, 8.584, 5.579], [1.734, 9.231, 6.767], [8.844, 9.076, 7.461], [8.297, 9.425, 4.978], [7.492, 1.97, 7.198], [4.588, 7.912, 10.12], [0.371, 1.172, 4.006], [10.56, 1.593, 1.792], [2.03, 5.47, 1.997], [8.05, 5.428, 0.01], [9.893, 0.261, 10.921], [6.713, 1.541, 10.656], [7.833, 10.867, 9.24], [4.649, 9.912, 7.852], [0.089, 3.52, 3.819], [1.584, 0.705, 0.227], [2.185, 7.946, 2.197], [10.002, 8.455, 3.508], [9.591, 9.038, 1.119], [2.768, 0.471, 2.52], [7.767, 0.791, 4.988], [0.06, 3.081, 8.038], [6.921, 10.606, 6.946], [6.145, 5.473, 3.884], [5.545, 10.223, 10.234], [3.416, 0.417, 9.528], [4.119, 4.876, 8.477], [5.626, 5.416, 10.801], [5.022, 3.166, 9.882], [2.173, 4.394, 7.212], [4.949, 1.745, 3.46], [2.707, 0.285, 7.258], [0.889, 4.978, 10.767], [7.866, 7.104, 4.193], [9.188, 0.345, 7.199], [2.281, 10.793, 4.847], [3.208, 6.733, 3.96], [8.901, 2.551, 3.299], [9.654, 4.358, 9.761], [7.7, 8.751, 2.566], [10.979, 4.634, 6.027], [9.039, 6.636, 2.165], [2.677, 2.087, 4.117], [2.457, 6.603, 8.529], [2.576, 9.147, 9.017]], "W": [[9.103, 1.972, 9.083], [1.496, 2.157, 6.234], [1.655, 6.795, 6.189], [4.218, 4.123, 3.256], [1.83, 7.381, 10.779], [0.37, 6.283, 3.789], [3.757, 9.428, 3.265], [2.139, 4.497, 4.669], [9.738, 2.323, 5.754], [5.64, 1.114, 8.546], [8.72, 4.226, 7.285], [0.181, 5.622, 8.356], [0.188, 8.198, 8.4], [3.21, 9.653, 0.408], [8.993, 4.892, 4.334], [7.618, 10.626, 0.819], [9.013, 10.925, 3.052]], "Zr": [[7.371, 7.844, 10.928], [9.673, 7.143, 6.057], [6.646, 3.799, 1.572], [2.312, 3.034, 9.637], [4.568, 1.197, 0.89], [0.558, 0.245, 8.687], [1.802, 2.825, 1.824], [6.33, 8.293, 6.115], [4.761, 0.393, 5.614], [0.715, 10.098, 2.231], [4.335, 6.769, 1.548], [10.072, 4.45, 1.495], [6.41, 5.985, 8.552], [6.733, 3.156, 4.928], [10.746, 10.239, 5.559], [4.513, 5.689, 5.979]]}}, "structure_relaxed_by_dft": {"cubic_cell_side_angstrom": 10.979, "positions_angstrom": {"Ni": [[3.908, 3.929, 0.874], [8.791, 6.817, 8.549], [5.859, 3.663, 7.365], [4.467, 7.577, 7.737], [6.612, 8.658, 8.608], [8.676, 2.409, 0.53], [7.204, 5.694, 6.039], [9.323, 9.114, 9.737], [6.153, 10.321, 3.59], [3.233, 5.523, 10.431], [4.098, 3.136, 5.64], [3.821, 2.387, 7.734], [6.731, 6.398, 1.902], [5.571, 7.837, 3.659], [1.468, 8.517, 4.396], [5.52, 9.239, 1.461], [0.005, 2.503, 10.554], [7.325, 3.54, 9.419], [10.104, 6.829, 10.502], [0.154, 7.177, 1.516], [6.977, 1.388, 2.454], [0.524, 9.395, 10.694], [3.737, 8.558, 5.542], [1.783, 9.144, 6.765], [8.848, 9.086, 7.472], [8.327, 9.396, 4.995], [7.47, 1.993, 7.213], [4.549, 7.876, 10.075], [0.353, 1.155, 3.98], [10.516, 1.568, 1.769], [2.021, 5.454, 2.002], [8.017, 5.418, 10.935], [9.849, 0.274, 10.891], [6.709, 1.548, 10.668], [7.829, 10.829, 9.248], [4.619, 9.932, 7.818], [0.117, 3.506, 3.806], [1.576, 0.701, 0.23], [2.143, 7.934, 2.188], [9.984, 8.403, 3.509], [9.558, 9.0, 1.123], [2.749, 0.468, 2.529], [7.759, 0.772, 5.001], [0.086, 3.089, 8.036], [6.922, 10.61, 6.944], [6.166, 5.428, 3.884], [5.534, 10.201, 10.231], [3.415, 0.452, 9.53], [4.108, 4.863, 8.452], [5.606, 5.416, 10.81], [5.013, 3.158, 9.894], [2.182, 4.384, 7.178], [4.916, 1.747, 3.471], [2.611, 0.314, 7.257], [0.899, 4.953, 10.755], [7.88, 7.08, 4.174], [9.192, 0.367, 7.163], [2.274, 10.762, 4.836], [3.202, 6.74, 3.921], [8.887, 2.525, 3.283], [9.636, 4.328, 9.743], [7.679, 8.733, 2.571], [0.011, 4.63, 5.997], [8.999, 6.632, 2.119], [2.64, 2.107, 4.098], [2.507, 6.659, 8.455], [2.566, 9.197, 9.015]], "W": [[9.103, 1.975, 9.037], [1.434, 2.166, 6.187], [1.675, 6.735, 6.135], [4.24, 4.11, 3.202], [1.817, 7.377, 10.716], [0.344, 6.24, 3.794], [3.759, 9.417, 3.246], [2.161, 4.507, 4.63], [9.725, 2.34, 5.74], [5.648, 1.108, 8.564], [8.749, 4.273, 7.232], [0.181, 5.626, 8.335], [0.225, 8.157, 8.422], [3.2, 9.624, 0.431], [8.986, 4.852, 4.331], [7.593, 10.635, 0.888], [8.988, 10.878, 3.077]], "Zr": [[7.363, 7.848, 10.903], [9.661, 7.128, 6.067], [6.632, 3.761, 1.545], [2.303, 2.996, 9.599], [4.526, 1.206, 0.892], [0.532, 0.194, 8.717], [1.774, 2.821, 1.804], [6.355, 8.293, 6.099], [4.736, 0.394, 5.619], [0.695, 10.094, 2.258], [4.305, 6.809, 1.519], [10.041, 4.462, 1.499], [6.407, 5.945, 8.548], [6.73, 3.13, 4.931], [10.759, 10.2, 5.558], [4.541, 5.704, 5.933]]}}, "run_times": ["melt and quench on the learned potential PET-MAD-S 1.6, 6 runs (100 atoms): 4,211 to 6,060 s each on 4 vCPUs (AMD EPYC, Intel Xeon).", "tight r²SCAN relaxation in our DFT code, 6 runs (100 atoms): 36 to 182 s each on 16 vCPUs (AMD EPYC, Intel Xeon).", "r²SCAN relaxations in our DFT code at a strain of each sign, 25 runs (100 atoms): 54 to 302 s each on 16 vCPUs (AMD EPYC, Intel Xeon)."]}